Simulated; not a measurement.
{"formula": "Sc3Se3S", "space_group": "I4_132", "property": "core-level shift in X-ray photoemission", "of": {"line": "Sc 2p", "reference": "scandium, in space group 194"}, "method": {"name": "r²SCAN without spin–orbit coupling, with a core electron lifted to the Fermi level on one atom in a supercell of 28 atoms, and the valence electrons relaxed (ΔSCF). Our own script subtracts the reference crystal's result", "program": "VASP 6.6.1", "known_error": "In our tests on 43 lines of metals it missed the measured shifts by 0.3 eV on average, and Pd's and Pt's in intermetallics were about 0.6 too high."}, "notes": ["A positive shift is a higher binding energy than the reference's. The initial-state part is from the level's depth in the ground state, and the screening part is positive where the hole is screened less well than in the reference. Satellites, vibrations and surfaces are left out.", "The level's depth is from the crystal's own cell, and the screening part from two runs of the supercell with the same settings, with the hole and without. There the hole's atom is a species of its own, and the others may have softer PAW files.", "The reference was calculated at its measured structure."], "values": {"binding_energy_from_the_fermi_level_eV": 399.56, "binding_energy_shift_eV": 1.26, "initial_state_part_eV": 1.43, "screening_part_eV": -0.17, "counted_from": "the Fermi level", "reference_counted_from": "the Fermi level"}, "structure": {"cell": {"a": 10.724}, "sites": [["Sc", "24g", 0.125, 0.1259, 0.3759], ["Se", "24h", 0.125, 0.3744, 0.8756], ["S", "8a", 0.125, 0.125, 0.125]], "relaxed_in": "r²SCAN", "starting_structure": "a calculated one from the Alexandria database"}, "ground_state": {"method": "r²SCAN", "program": "our DFT code", "energy_above_hull_meV_per_atom": 28, "magnetic_order": "none"}, "notes_on_the_results": {"notes": ["The remaining notes are on the crystal's structure and ground state.", "The ground state's Fermi level lies about 0.9 eV above a gap of about 0.8 eV, with 4 electrons between them for every 28 atoms."]}, "run_times": {"this_property": ["VASP, r²SCAN ground state with its core levels, 2 runs: 26 s (2 atoms, 5,200 k-points) and 8.7 min (28 atoms, 6×6×6 k-mesh) on 16 vCPUs (AMD EPYC).", "VASP, r²SCAN ΔSCF core-level binding energy from a ground state and a core-hole run, 2 runs: 11 min (36 atoms, 48 k-points) and 12 min (28 atoms, 32 k-points) on 16 vCPUs (Intel Xeon).", "Together these used 8.5 vCPU-hours.", "Its runs, timed or not, include those on its reference."]}}